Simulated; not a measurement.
{"formula": "KNaIn2Br6", "space_group": "R3", "property": "relaxed structure and formation energy", "method": {"name": "r²SCAN+rVV10", "program": "dft"}, "notes": ["A learned potential took the relaxation's first steps, and DFT finished it. No distortion of lower symmetry was looked for, except any that an order of spins or orbitals brings, so the crystal may be unstable against one.", "The hull is built from a list of measured and predicted phases of these elements, in the same method. Most of those were relaxed by a learned potential and then loosely by DFT, which in a few left the potential's cell as it was.", "A label such as In1 counts that element's sites, in the structure's order.", "The formation energy is relative to bcc K, bcc Na, fcc In and solid Br₂.", "Our list of phases has no other structure of this formula, so none was compared.", "The gap of a halide in r²SCAN+rVV10 is typically 25 to 35% too narrow, by our tests."], "values": {"formation_energy_eV_per_atom": -1.266, "energy_above_hull_meV_per_atom": 62, "cohesive_energy_eV_per_atom": 2.89, "band_gap_eV": 1.77, "gap_is_direct": false, "least_direct_gap_eV": 1.99, "density_g_per_cm3": 3.82, "volume_Å3_per_atom": 33.5, "magnetic_order": "none", "dimensions_of_bonding": 3, "is_polar": true, "nearest_neighbours_Å": {"In–Br": 2.68, "Na–Br": 3.01, "K–Br": 3.18}, "neighbours": {"K": "6 Br (3 at 3.18 and 3 at 3.35 Å) [KBr₆ octahedron, angles 73 to 106°]", "Na": "6 Br (3 at 3.01 and 3 at 3.06 Å) [NaBr₆ octahedron, angles 74 to 107°]", "In1": "6 Br (3 at 3.06 and 3 at 3.31 Å) [InBr₆ octahedron, angles 82 to 100°]", "In2": "6 Br (3 at 2.68 and 3 at 2.73 Å) [InBr₆ octahedron, angles 85 to 93°]", "Br1": "2 In at 2.68 and 3.31 Å, 1 Na at 3.01 Å and 1 K at 3.35 Å", "Br2": "2 In at 2.73 and 3.06 Å, 1 Na at 3.06 Å and 1 K at 3.18 Å"}, "shortest_distances_of_other_pairs_Å": {"K–In": 3.85, "Na–In": 3.9}, "lowest_mixture_of_other_formulas": [{"formula": "KInBr3", "space_group": "P-3", "share_of_atoms": 0.5, "formation_energy_eV_per_atom": -1.383, "structure_is_from": "the Materials Project"}, {"formula": "NaBr", "space_group": "Fm-3m", "share_of_atoms": 0.2, "formation_energy_eV_per_atom": -1.8, "structure_is_from": "the Materials Project"}, {"formula": "InBr3", "space_group": "C2/m", "share_of_atoms": 0.167, "formation_energy_eV_per_atom": -1.007, "structure_is_from": "the Materials Project"}, {"formula": "In7Br9", "space_group": "Pa-3", "share_of_atoms": 0.133, "formation_energy_eV_per_atom": -0.812, "structure_is_from": "the Materials Project"}], "energy_above_that_mixture_meV_per_atom": 62}, "structure": {"cell": {"a": 7.724, "c": 19.453}, "sites": [["K", "3a", 0, 0, 0], ["Na", "3a", 0, 0, 0.492], ["In", "3a", 0, 0, 0.198], ["In", "3a", 0, 0, 0.6923], ["Br", "9b", 0.0065, 0.7121, 0.7671], ["Br", "9b", 0.069, 0.3807, 0.2712]], "relaxed_in": "r²SCAN+rVV10", "before_relaxation": {"source": "a calculated one from the Alexandria database", "space_group": "R3", "cell": {"a": 7.875, "c": 20.007}, "sites": [["K", "3a", 0, 0, 0], ["Na", "3a", 0, 0, 0.4973], ["In", "3a", 0, 0, 0.2028], ["In", "3a", 0, 0, 0.6966], ["Br", "9b", 0.0129, 0.7159, 0.7697], ["Br", "9b", 0.0741, 0.382, 0.2756]]}}, "notes_on_the_results": {"notes": ["Through its 6 Br, Na shares a face with 1 In, edges with 3 In, and corners with 3 In. Through its 6 Br, In1 shares edges with 3 Na, and corners with 6 In (In–Br–In 137 to 140°). Through its 6 Br, In2 shares a face with 1 Na, and corners with 3 Na and 6 In (In–Br–In 137 to 140°). That count leaves out K.", "No moments survive from a start with parallel spins.", "The band gap is indirect, from the zone-boundary point k = (0, 0.5, 1) to the zone-boundary point k = (0.5, 0, 0.5). The least direct gap lies at the zone-boundary point k = (0.5, 0, 0.5). Here k is in the reciprocal axes of the conventional cell."], "on_the_method": {"known_error": "On compounds with a large volume per atom in our tests, it missed measured formation enthalpies by 0.06 eV per atom and volumes by 1.7% on average. Its competing phases and elements may have used any of our builds. Put on one zero, their energies agreed within 0.13 meV per atom in nine of ten, but about one magnetic run in fifty ended in another state."}}, "run_times": {"relaxation_and_ground_state": ["The learned potential PET-MAD, first guess at the structure, which DFT may not use (10 atoms): 18 s on 4 vCPUs (AMD EPYC).", "r²SCAN+rVV10 single point, 2 runs (10 atoms): 19 s (3×3×3 k-mesh, spin-polarised) and 20 s (5×5×5 k-mesh) on 4 vCPUs (Intel Xeon).", "r²SCAN+rVV10 relaxation (10 atoms, 3×3×3 k-mesh, 7 steps): 22 s on 4 vCPUs (Intel Xeon).", "r²SCAN+rVV10 single point with band energies, 2 runs (10 atoms, 3×3×3 k-mesh): 6 s (bands at 45 k-points) and 12 s (bands at 48 k-points) on 16 vCPUs.", "Together these used 10 vCPU-minutes."]}}